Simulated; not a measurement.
{"formula": "Sc4AuZn3", "space_group": "P4/mmm", "property": "optical response and colour of a metal", "method": {"name": "r²SCAN", "program": "dft", "known_error": "In our tests on 21 metals, its reflectance near 633 nm missed the measured one by 4 percentage points in the median, but by 19 to 28 in copper, TiN and AuAl₂, and in an earlier test by 38 in VN."}, "notes": ["The spectrum is that of independent particles, without local fields or spin–orbit coupling. The free electrons' damping isn't calculated, but taken as 0.1 eV. The transitions between bands are smeared by 0.1 eV, and their lifetimes, which would smooth peaks and dips, are left out.", "A reflectance is a flat surface's at normal incidence, and the colour is that of its mirror reflection in daylight. They and ε are means over polarisations. The film is free-standing and has that mean ε, and the sunlight is AM1.5G. The sphere is far smaller than the wavelength, and a value for a range is a mean over photon energy.", "The lowest plasmon is taken as the first energy at which ε₁ rises through zero with an ε₂ under 2, or under 5 if that zero is sharp. The strongest peak of energy loss can lie far higher. Over 8 eV ε₁ often grazes zero, so the plasmon can be many eV wide, and another zero could have counted. Its energy hasn't been tested against measurement."], "structure": {"cell": {"a": 4.728, "c": 6.671}, "sites": [["Sc", "4i", 0, 0.5, 0.2526], ["Au", "1a", 0, 0, 0], ["Zn", "1b", 0, 0, 0.5], ["Zn", "1c", 0.5, 0.5, 0], ["Zn", "1d", 0.5, 0.5, 0.5]], "relaxed_in": "r²SCAN", "starting_structure": "a guess, made by putting other elements into another crystal's structure, and relaxing or resizing it with learned potentials"}, "values": {"unscreened_plasma_energy_of_free_electrons_eV": 3.21, "least_unscreened_plasma_energy_over_polarisations_eV": 3.11, "polarisation_of_plasmon_and_onset": "none, as they are those of the mean ε", "lowest_plasmon_eV": 12.94, "interband_onset_eV": null, "reflectance_percent": {"450 nm": 43, "550 nm": 45, "633 nm": 47, "650 nm": 48}, "permittivity_at_633_nm": {"ε1": -0.04, "ε2": 14}, "interband_ε2": {"0.5 eV": 84, "0.75 eV": 32, "1 eV": 15, "1.25 eV": 16, "1.5 eV": 18, "2 eV": 13, "3 eV": 10, "5 eV": 7.3}, "plasmonic_quality_−ε1/ε2_at_633_nm": 0.0, "colour_CIELAB": {"L*": 73, "a*": 1, "b*": 2, "C*": 2}, "sunlight_absorbed_by_an_opaque_piece_percent": 47, "daylight_through_a_10_nm_film_percent": 33, "width_of_hyperbolic_range_eV": 0.0, "absorption_of_a_small_sphere_in_water_um2_per_um3": {"400 to 700 nm": 19, "700 to 1350 nm": 8.1}, "mean_interband_ε2_from_800_to_2500_nm": 28}, "ground_state": {"method": "r²SCAN", "program": "dft", "energy_above_hull_meV_per_atom": 0, "magnetic_order": "none"}, "notes_on_the_results": {"notes": ["The free electrons' plasma energy is 3.21 eV (3.1 across c and 3.4 along c). The mean ε₁ first rises through zero at 1.27 eV, but with an ε₂ of 16 that is too damped to count as a plasmon. The lowest zero that is sharp, or has little loss, is the plasmon at 12.94 eV.", "Up to 8 eV, the mean ε₂ of the transitions between bands has a local peak of 11 at 6.0 eV. It is already over 1 at 0.3 eV, the lowest energy that is looked at, so no onset is given. A clear window, in which it stays under 1 just above the plasmon, is looked for only where the plasmon lies under 5 eV.", "The absorption of a small sphere of it in water has no strong, clear peak between 0.5 and 5 eV, but rises to 54 μm² per μm³ by 5 eV. The sphere's plasmon needs ε₁ near −3.5 and a small ε₂.", "From 4.20 eV to 4.41 eV, ε₁ is negative for one polarisation and positive for another, and that is the widest of several such stretches. But to count as hyperbolic it has to be larger in size than ε₂ in both, and no such range is 0.05 eV wide. Within that stretch it comes nearest at 4.31 eV, where ε is 0.66 + 9.3i across c and −0.60 + 8.5i along c."]}, "run_times": {"this_property": ["r²SCAN single point with independent-particle optics (8 atoms, 392 k-points, 64 empty bands): 12 min on 4 vCPUs (AMD EPYC)."]}}